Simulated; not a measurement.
{"formula": "MoSe2", "space_group": "P6_3/mmc", "property": "barrier to an ion's migration", "of": {"ion": "Se", "charge": -2, "mechanism": "interstitial", "path": "the easiest"}, "method": {"name": "a search for hops in the learned potential PET-MAD, which gave no path to be calculated in r²SCAN+rVV10", "program": "UPET 0.3.1 and ASE 3.30", "known_error": "For insulators' own interstitials we have compared only four barriers with measurements, and plain r²SCAN was 0.2 to 0.4 eV too low for F in three fluorites, and 0.06 for Ag in AgBr."}, "notes": ["Within one search, any second potential only recalculates the energies, with no atom moved, and its figures aren't given here."], "caution": "The crystal's structure or ground state is in some doubt; see the notes after the results.", "structure": {"cell": {"a": 3.305, "c": 13.092}, "sites": [["Mo", "2c", "1/3", "2/3", 0.25], ["Se", "4f", "1/3", "2/3", 0.6234]], "relaxed_in": "r²SCAN+rVV10", "starting_structure": "a calculated one from the Materials Project"}, "values": {"barrier_eV": null}, "ground_state": {"method": "r²SCAN+rVV10", "program": "dft", "energy_above_hull_meV_per_atom": 0, "magnetic_order": "none"}, "notes_on_the_results": {"notes": ["No barrier is given, since in the learned potential PET-MAD the atoms round the interstitial rearrange too far for it to be followed from site to site. That rests on structures that the potential relaxed and DFT didn't.", "The remaining notes are on the crystal's structure and ground state.", "At its size, the gap in r²SCAN+rVV10 is typically 20 to 40% too narrow, by our tests, and can be under half the real one."]}, "run_times": {"this_property": ["The learned potential PET-MAD, relaxations and nudged elastic bands for an interstitial's hops, unfinished (55 atoms): 55 s on 16 vCPUs (Intel Xeon)."]}}